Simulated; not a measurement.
{"material": "TaPt₃ on c-BN(110)", "family": "contacts to nitride semiconductors", "design": {"semiconductor": "c-BN", "face": "(110)", "contact": "TaPt3"}, "name": "TaPt₃ on c-BN(110)", "semiconductor": "c-BN", "semiconductor_face": "(110)", "contact": "TaPt3", "contact_structure": "relaxed from COD 1523695", "contact_space_group": "P2_1/m", "spin": "none, so any magnetic order is left out", "terminating_element": null, "segregated_element": null, "method": "Periodic cells of alternating semiconductor and contact, each with two interfaces and its own orientation of the contact, which takes the strain. The learned potential PET-MAD chose each cell's endings and arrangement. Our DFT code then relaxed all but the semiconductor's middle in r²SCAN (PAW, 480 eV). A barrier joins r²SCAN's Fermi level to the bulk's HSE06 band edges through the electrostatic potential in that middle, with spin–orbit coupling in the valence edge. It and the interface energy are means of the cell's two interfaces. The interface energy is against the bulk semiconductor and the strained contact, whose strain energy is the learned potential's, at the chemical potentials given, which are in the middle of any range that is left free, and against the pure element for any added atoms. That with no reservoir has each cell at the potentials that favour it least, of those that the two crystals allow. A relaxation has settled once its forces are under 0.12 eV/Å and the next step promises under 0.03 eV, or once they are under 0.35 eV/Å and two steps have gained under 0.03 eV.", "check_against_measurements": {"summary": "This method failed its comparison with measurements on such contacts. Against published electron barriers of 13 contacts on GaN and AlN, it was 1.16 eV off (root mean square), though studies of n-type and p-type layers differ by more than that among themselves. Within one study, the difference between two contacts was 1.00 eV off, which is worse than the 0.42 eV of predicting none. AlGaN₂, BN, most compounds and interface energies are unchecked. That comparison came before the search was made to favour stoichiometric faces, and a rerun of most of its cases was still worse than predicting none. The calculated gaps of GaN and AlN are 3.15 and 5.61 eV, against a measured 3.43 (Liu et al., MRS Proceedings) and 6.02 (Physical Review B 82, 075208, 2010). So these values are this method's, and aren't known to be a real contact's.", "properties": {}}, "notes": ["every interface is clean and at 0 K; the search lets the outer 3 to 4 Å of each crystal mix, which for a reactive metal can take up most or all of the contact, as that may be only 11 Å thick", "the search is short and can miss the lowest arrangement, and the barriers have no image lowering or band bending", "the k-mesh is shifted to leave out the zone's centre, so states at a band's very edge aren't sampled; a negative barrier means that the Fermi level lies in the band, and its size is rough", "VASP supplied the band edges' small steps from the k-mesh to the true extrema, and the spin–orbit shift", "in choosing the cells, any more or less N than a stoichiometric face has was priced at whichever end of the semiconductor's range of chemical potentials favours it least"], "electron_barrier_eV": 2.88, "hole_barrier_eV": 2.9, "hse06_band_gap_eV": 5.78, "interface_energy_J_per_m2": 4.02, "interface_energy_with_no_reservoir_J_per_m2": 4.02, "values_are": "means over the cells", "cells_without_a_result": 0, "barrier_standard_error_eV": 0.19, "barrier_standard_error_is": "from the 0.27 eV by which such a contact's cells usually scatter", "chemical_potentials_against_the_elements_eV": {"B": -1.32, "N": -1.32, "Ta": -1.54, "Pt": -0.51}, "cells": [{"contact_face": "(001)", "contact_strains_percent": [4.4, -2.6], "area_angstrom2": 55.4, "formula": "B96N96Pt48Ta16", "electron_barrier_eV": 2.86, "hole_barrier_eV": 2.93, "interface_energy_J_per_m2": 3.97, "k_mesh": [6, 4, 1], "largest_force_eV_per_angstrom": 0.298, "relaxation_settled": true, "thickest_mixed_layer_angstrom": 0.0, "contact_atoms": 64, "contact_atoms_over_3.6_angstrom_from_the_semiconductors": 48, "structure_from_the_learned_potential": {"lattice_angstrom": [[5.11, 0.0, 0.0], [0.0, 10.84, 0.0], [-1.51, -3.078, 39.203]], "species": ["Ta", "Ta", "Pt", "Pt", "Pt", "Pt", "Pt", "Pt", "Ta", "Pt", "Ta", "Pt", "Pt", "Pt", "Pt", "Pt", "N", "N", "N", "N", "B", "B", "N", "B", "B", "N", "B", "B", "N", "N", "B", "B", "B", "N", "N", "N", "B", "N", "B", "B", "N", "N", "N", "N", "B", "B", "B", "N", "B", "B", "N", "B", "B", "N", "B", "N", "B", "B", "N", "N", "N", "B", "N", "B", "N", "B", "B", "B", "N", "B", "N", "B", "B", "N", "N", "N", "N", "N", "N", "N", "N", "N", "B", "B", "B", "B", "B", "B", "N", "N", "N", "N", "N", "N", "B", "B", "B", "B", "B", "B", "N", "N", "N", "N", "N", "N", "B", "B", "B", "B", "B", "B", "N", "N", "N", "N", "N", "N", "B", "B", "B", "B", "B", "B", "N", "N", "N", "N", "N", "N", "B", "B", "B", "B", "B", "B", "N", "N", "N", "N", "N", "N", "B", "B", "B", "B", "B", "B", "N", "B", "B", "N", "N", "B", "N", "B", "B", "B", "N", "N", "B", "N", "N", "N", "N", "B", "B", "B", "N", "N", "B", "B", "N", "B", "B", "B", "B", "N", "B", "N", "B", "N", "N", "N", "B", "N", "N", "B", "B", "B", "B", "N", "N", "N", "B", "N", "B", "B", "N", "B", "N", "B", "B", "N", "B", "N", "N", "N", "Pt", "Pt", "Pt", "Pt", "Pt", "Pt", "Ta", "Ta", "Pt", "Pt", "Pt", "Pt", "Pt", "Pt", "Ta", "Ta", "Pt", "Pt", "Ta", "Ta", "Pt", "Pt", "Pt", "Pt", "Pt", "Pt", "Ta", "Ta", "Pt", "Pt", "Pt", "Pt", "Pt", "Pt", "Pt", "Pt", "Ta", "Ta", "Pt", "Pt", "Pt", "Pt", "Pt", "Pt", "Ta", "Ta", "Pt", "Pt"], "cartesian_positions_angstrom": [[3.52, 3.173, -13.919], [3.451, 8.576, -13.916], [3.542, 5.865, -13.933], [0.924, 7.226, -13.939], [0.899, 9.93, -13.902], [3.545, 0.488, -13.858], [0.967, 4.48, -13.879], [0.953, 1.801, -13.853], [-0.006, 5.91, -11.748], [2.512, 9.972, -11.686], [0.009, 0.389, -11.685], [2.491, 7.236, -11.651], [0.06, 3.223, -11.645], [4.952, 8.547, -11.639], [2.665, 4.576, -11.524], [2.627, 1.793, -11.459], [5.095, 6.19, -9.598], [0.018, 9.973, -9.56], [-0.004, 2.624, -9.538], [2.566, 9.862, -9.524], [3.873, 9.123, -9.503], [3.768, 5.448, -9.501], [2.536, 6.301, -9.509], [1.3, 5.477, -9.452], [3.804, 1.873, -9.436], [2.544, 2.633, -9.435], [1.276, 9.173, -9.416], [1.289, 1.887, -9.397], [1.262, 8.103, -8.346], [3.85, 8.098, -8.35], [5.102, 7.201, -8.334], [5.101, 3.61, -8.301], [2.557, 7.236, -8.31], [1.275, 4.48, -8.302], [3.816, 4.478, -8.307], [3.831, 0.865, -8.285], [2.561, -0.011, -8.288], [1.275, 0.865, -8.278], [2.55, 3.618, -8.271], [-0.002, 0.003, -8.257], [-0.004, 6.308, -7.04], [2.556, 9.914, -7.022], [-0.006, 2.699, -7.019], [2.553, 6.327, -7.02], [3.838, 9.015, -7.011], [3.828, 5.414, -7.005], [1.276, 5.42, -6.998], [-0.0, 9.92, -7.009], [1.274, 9.024, -6.996], [3.825, 1.801, -6.982], [2.551, 2.706, -6.997], [1.28, 1.805, -6.978], [-0.002, 7.221, -5.746], [1.271, 8.124, -5.748], [-0.001, 3.616, -5.734], [3.832, 8.12, -5.751], [2.55, -0.008, -5.732], [2.551, 7.224, -5.733], [1.278, 4.514, -5.744], [3.831, 4.516, -5.742], [3.825, 0.892, -5.739], [2.557, 3.615, -5.723], [1.275, 0.898, -5.736], [-0.002, -0.003, -5.726], [-0.0, 6.324, -4.474], [3.834, 5.424, -4.461], [3.833, 1.805, -4.46], [3.831, 9.031, -4.462], [2.553, 9.933, -4.47], [1.278, 5.423, -4.462], [-0.002, 2.707, -4.47], [1.276, 9.034, -4.459], [1.279, 1.809, -4.456], [5.106, 9.933, -4.469], [2.556, 6.322, -4.468], [2.557, 2.708, -4.463], [3.832, 4.517, -3.194], [3.832, 8.13, -3.194], [3.832, 0.903, -3.194], [1.278, 4.517, -3.194], [1.278, 8.13, -3.194], [1.278, 0.903, -3.194], [0.0, 7.227, -3.194], [0.0, 0.0, -3.194], [0.0, 3.613, -3.194], [2.555, 7.227, -3.194], [2.555, 0.0, -3.194], [2.555, 3.613, -3.194], [0.0, 6.323, -1.916], [0.0, 9.936, -1.916], [0.0, 2.71, -1.916], [2.555, 6.323, -1.916], [2.555, 9.936, -1.916], [2.555, 2.71, -1.916], [1.278, 9.033, -1.916], [1.278, 1.807, -1.916], [1.278, 5.42, -1.916], [3.832, 9.033, -1.916], [3.832, 1.807, -1.916], [3.832, 5.42, -1.916], [1.278, 8.13, -0.639], [1.278, 0.903, -0.639], [1.278, 4.517, -0.639], [3.832, 8.13, -0.639], [3.832, 0.903, -0.639], [3.832, 4.517, -0.639], [2.555, 0.0, -0.639], [2.555, 3.613, -0.639], [2.555, 7.227, -0.639], [5.11, 0.0, -0.639], [5.11, 3.613, -0.639], [5.11, 7.227, -0.639], [2.555, 9.936, 0.639], [2.555, 2.71, 0.639], [2.555, 6.323, 0.639], [0.0, 9.936, 0.639], [0.0, 2.71, 0.639], [0.0, 6.323, 0.639], [3.832, 1.807, 0.639], [3.832, 5.42, 0.639], [3.832, 9.033, 0.639], [1.278, 1.807, 0.639], [1.278, 5.42, 0.639], [1.278, 9.033, 0.639], [3.832, 0.903, 1.916], [3.832, 4.517, 1.916], [3.832, 8.13, 1.916], [1.278, 0.903, 1.916], [1.278, 4.517, 1.916], [1.278, 8.13, 1.916], [0.0, 3.613, 1.916], [0.0, 7.227, 1.916], [0.0, 0.0, 1.916], [2.555, 3.613, 1.916], [2.555, 7.227, 1.916], [2.555, 0.0, 1.916], [0.0, 2.71, 3.194], [0.0, 6.323, 3.194], [0.0, 9.936, 3.194], [2.555, 2.71, 3.194], [2.555, 6.323, 3.194], [2.555, 9.936, 3.194], [1.278, 5.42, 3.194], [1.278, 9.033, 3.194], [1.278, 1.807, 3.194], [3.832, 5.42, 3.194], [3.832, 9.033, 3.194], [3.832, 1.807, 3.194], [1.274, 8.121, 4.455], [2.559, 0.001, 4.461], [5.119, 0.004, 4.461], [3.837, 4.514, 4.469], [3.83, 8.121, 4.463], [2.553, 7.224, 4.457], [1.279, 4.51, 4.473], [0.002, 3.608, 4.466], [5.108, 7.222, 4.46], [2.561, 3.611, 4.466], [3.837, 0.899, 4.468], [1.285, 0.907, 4.47], [1.282, 9.03, 5.708], [2.556, 9.931, 5.731], [0.004, 9.929, 5.729], [-0.007, 6.311, 5.741], [2.552, 6.314, 5.74], [3.835, 9.031, 5.723], [1.272, 5.416, 5.735], [3.829, 5.415, 5.734], [-0.005, 2.704, 5.758], [2.558, 2.704, 5.755], [1.278, 1.806, 5.743], [3.832, 1.796, 5.749], [1.273, 8.115, 6.975], [2.553, -0.014, 6.995], [5.109, -0.014, 6.995], [2.551, 7.225, 6.985], [-0.004, 7.223, 6.988], [3.828, 8.119, 7.008], [2.556, 3.604, 7.01], [1.275, 0.896, 7.011], [5.099, 3.604, 7.019], [3.827, 4.514, 7.026], [1.273, 4.502, 7.027], [3.828, 0.876, 7.032], [1.283, 9.026, 8.216], [2.553, 9.89, 8.266], [0.014, 9.891, 8.267], [3.842, 9.026, 8.284], [3.832, 5.44, 8.293], [1.27, 5.431, 8.297], [1.269, 1.807, 8.309], [2.546, 6.306, 8.308], [0.006, 6.307, 8.307], [5.08, 2.666, 8.346], [3.836, 1.749, 8.344], [2.571, 2.663, 8.351], [2.55, 3.738, 9.416], [2.543, 7.349, 9.428], [1.29, 8.151, 9.47], [2.495, -0.0, 9.469], [1.284, 0.879, 9.491], [0.074, -0.012, 9.49], [5.072, 3.7, 9.483], [1.264, 4.433, 9.484], [0.044, 7.307, 9.502], [3.844, 8.058, 9.527], [3.81, 4.545, 9.579], [3.833, 0.714, 9.608], [1.25, 9.625, 11.154], [1.086, 6.805, 11.597], [3.936, 2.807, 11.642], [3.767, 8.32, 11.668], [1.306, 4.155, 11.653], [1.284, 1.427, 11.687], [3.789, 5.475, 11.718], [3.819, 0.151, 11.723], [2.834, 6.89, 13.859], [2.816, 9.566, 13.868], [2.868, 4.16, 13.917], [0.256, 0.049, 13.898], [2.883, 1.447, 13.924], [0.219, 5.514, 13.926], [0.334, 2.8, 13.916], [0.28, 8.228, 13.93], [3.832, 2.8, 16.168], [3.848, 8.217, 16.166], [3.752, 5.512, 16.197], [3.77, 0.087, 16.184], [1.206, 1.442, 16.201], [1.22, 6.861, 16.189], [1.206, 4.164, 16.204], [1.222, 9.587, 16.188], [0.317, 5.515, 18.443], [0.321, 0.085, 18.44], [0.28, 2.799, 18.448], [0.284, 8.218, 18.451], [2.861, 4.151, 18.478], [2.861, 9.569, 18.477], [2.867, 1.439, 18.477], [2.857, 6.865, 18.482], [4.523, 4.154, 20.727], [4.533, 9.572, 20.733], [4.534, 1.439, 20.726], [4.529, 6.865, 20.734], [1.991, 5.51, 20.758], [1.995, 0.086, 20.758], [1.957, 2.794, 20.759], [1.958, 8.221, 20.772], [1.072, 4.149, 22.992], [1.07, 9.566, 23.027], [1.059, 1.448, 23.013], [1.07, 6.876, 23.024], [3.627, 2.796, 23.008], [3.619, 8.224, 23.03], [3.55, 5.512, 23.034], [3.546, 0.085, 23.039]]}, "structure_relaxed_in_r2scan": {"lattice_angstrom": [[5.11, 0.0, 0.0], [0.0, 10.84, 0.0], [-1.486, -2.715, 39.117]], "species": ["Ta", "Ta", "Pt", "Pt", "Pt", "Pt", "Pt", "Pt", "Ta", "Pt", "Ta", "Pt", "Pt", "Pt", "Pt", "Pt", "N", "N", "N", "N", "B", "B", "N", "B", "B", "N", "B", "B", "N", "N", "B", "B", "B", "N", "N", "N", "B", "N", "B", "B", "N", "N", "N", "N", "B", "B", "B", "N", "B", "B", "N", "B", "B", "N", "B", "N", "B", "B", "N", "N", "N", "B", "N", "B", "N", "B", "B", "B", "N", "B", "N", "B", "B", "N", "N", "N", "N", "N", "N", "N", "N", "N", "B", "B", "B", "B", "B", "B", "N", "N", "N", "N", "N", "N", "B", "B", "B", "B", "B", "B", "N", "N", "N", "N", "N", "N", "B", "B", "B", "B", "B", "B", "N", "N", "N", "N", "N", "N", "B", "B", "B", "B", "B", "B", "N", "N", "N", "N", "N", "N", "B", "B", "B", "B", "B", "B", "N", "N", "N", "N", "N", "N", "B", "B", "B", "B", "B", "B", "N", "B", "B", "N", "N", "B", "N", "B", "B", "B", "N", "N", "B", "N", "N", "N", "N", "B", "B", "B", "N", "N", "B", "B", "N", "B", "B", "B", "B", "N", "B", "N", "B", "N", "N", "N", "B", "N", "N", "B", "B", "B", "B", "N", "N", "N", "B", "N", "B", "B", "N", "B", "N", "B", "B", "N", "B", "N", "N", "N", "Pt", "Pt", "Pt", "Pt", "Pt", "Pt", "Ta", "Ta", "Pt", "Pt", "Pt", "Pt", "Pt", "Pt", "Ta", "Ta", "Pt", "Pt", "Ta", "Ta", "Pt", "Pt", "Pt", "Pt", "Pt", "Pt", "Ta", "Ta", "Pt", "Pt", "Pt", "Pt", "Pt", "Pt", "Pt", "Pt", "Ta", "Ta", "Pt", "Pt", "Pt", "Pt", "Pt", "Pt", "Ta", "Ta", "Pt", "Pt"], "cartesian_positions_angstrom": [[3.476, 2.816, -13.873], [3.435, 8.213, -13.878], [3.526, 5.474, -13.883], [0.868, 6.878, -13.876], [0.877, 9.577, -13.897], [3.577, 0.105, -13.908], [0.979, 4.15, -13.846], [0.973, 1.458, -13.836], [-0.023, 5.54, -11.727], [2.436, 9.564, -11.653], [0.015, 0.03, -11.718], [2.471, 6.841, -11.647], [-0.023, 2.852, -11.691], [4.874, 8.202, -11.476], [2.561, 4.202, -11.132], [2.671, 1.348, -11.504], [5.098, 6.14, -9.629], [0.029, 9.992, -9.556], [-0.009, 2.641, -9.531], [2.581, 9.844, -9.51], [3.896, 9.087, -9.556], [3.745, 5.414, -9.497], [2.543, 6.319, -9.491], [1.341, 5.42, -9.492], [3.784, 1.894, -9.515], [2.543, 2.763, -9.459], [1.288, 9.16, -9.456], [1.298, 1.923, -9.467], [1.256, 8.1, -8.353], [3.86, 8.099, -8.344], [5.103, 7.183, -8.36], [5.101, 3.618, -8.31], [2.558, 7.246, -8.326], [1.277, 4.49, -8.266], [3.817, 4.493, -8.265], [3.819, 0.905, -8.312], [2.569, 0.012, -8.332], [1.298, 0.902, -8.311], [2.549, 3.631, -8.228], [0.001, 0.04, -8.315], [-0.002, 6.32, -7.034], [2.555, 9.926, -7.041], [-0.002, 2.708, -7.013], [2.551, 6.334, -7.009], [3.842, 9.033, -7.045], [3.829, 5.427, -7.012], [1.272, 5.428, -7.015], [-0.001, 9.945, -7.033], [1.268, 9.04, -7.036], [3.828, 1.809, -7.011], [2.555, 2.709, -6.98], [1.281, 1.813, -7.005], [-0.005, 7.232, -5.76], [1.272, 8.137, -5.761], [-0.002, 3.616, -5.737], [3.832, 8.136, -5.761], [2.553, -0.006, -5.755], [2.553, 7.232, -5.748], [1.274, 4.525, -5.736], [3.83, 4.519, -5.737], [3.83, 0.897, -5.745], [2.55, 3.617, -5.723], [1.274, 0.901, -5.742], [-0.002, -0.004, -5.75], [0.001, 6.324, -4.476], [3.833, 5.422, -4.468], [3.836, 1.805, -4.468], [3.834, 9.031, -4.475], [2.558, 9.936, -4.475], [1.279, 5.424, -4.465], [0.001, 2.708, -4.464], [1.277, 9.036, -4.472], [1.28, 1.811, -4.464], [5.108, 9.937, -4.471], [2.556, 6.325, -4.468], [2.56, 2.71, -4.458], [3.832, 4.517, -3.194], [3.832, 8.13, -3.194], [3.832, 0.903, -3.194], [1.278, 4.517, -3.194], [1.278, 8.13, -3.194], [1.278, 0.903, -3.194], [0.0, 7.227, -3.194], [0.0, 0.0, -3.194], [0.0, 3.613, -3.194], [2.555, 7.227, -3.194], [2.555, 0.0, -3.194], [2.555, 3.613, -3.194], [0.0, 6.323, -1.916], [0.0, 9.936, -1.916], [0.0, 2.71, -1.916], [2.555, 6.323, -1.916], [2.555, 9.936, -1.916], [2.555, 2.71, -1.916], [1.278, 9.033, -1.916], [1.278, 1.807, -1.916], [1.278, 5.42, -1.916], [3.832, 9.033, -1.916], [3.832, 1.807, -1.916], [3.832, 5.42, -1.916], [1.278, 8.13, -0.639], [1.278, 0.903, -0.639], [1.278, 4.517, -0.639], [3.832, 8.13, -0.639], [3.832, 0.903, -0.639], [3.832, 4.517, -0.639], [2.555, 0.0, -0.639], [2.555, 3.613, -0.639], [2.555, 7.227, -0.639], [5.11, 0.0, -0.639], [5.11, 3.613, -0.639], [5.11, 7.227, -0.639], [2.555, 9.936, 0.639], [2.555, 2.71, 0.639], [2.555, 6.323, 0.639], [0.0, 9.936, 0.639], [0.0, 2.71, 0.639], [0.0, 6.323, 0.639], [3.832, 1.807, 0.639], [3.832, 5.42, 0.639], [3.832, 9.033, 0.639], [1.278, 1.807, 0.639], [1.278, 5.42, 0.639], [1.278, 9.033, 0.639], [3.832, 0.903, 1.916], [3.832, 4.517, 1.916], [3.832, 8.13, 1.916], [1.278, 0.903, 1.916], [1.278, 4.517, 1.916], [1.278, 8.13, 1.916], [0.0, 3.613, 1.916], [0.0, 7.227, 1.916], [0.0, 0.0, 1.916], [2.555, 3.613, 1.916], [2.555, 7.227, 1.916], [2.555, 0.0, 1.916], [0.0, 2.71, 3.194], [0.0, 6.323, 3.194], [0.0, 9.936, 3.194], [2.555, 2.71, 3.194], [2.555, 6.323, 3.194], [2.555, 9.936, 3.194], [1.278, 5.42, 3.194], [1.278, 9.033, 3.194], [1.278, 1.807, 3.194], [3.832, 5.42, 3.194], [3.832, 9.033, 3.194], [3.832, 1.807, 3.194], [1.278, 8.127, 4.458], [2.559, 0.002, 4.466], [5.113, -0.0, 4.469], [3.836, 4.515, 4.469], [3.835, 8.118, 4.462], [2.553, 7.223, 4.467], [1.278, 4.51, 4.474], [-0.001, 3.607, 4.477], [5.114, 7.22, 4.47], [2.56, 3.61, 4.474], [3.837, 0.902, 4.472], [1.28, 0.902, 4.466], [1.287, 9.032, 5.726], [2.566, 9.94, 5.735], [0.005, 9.933, 5.736], [0.001, 6.313, 5.749], [2.555, 6.314, 5.745], [3.838, 9.026, 5.737], [1.277, 5.406, 5.757], [3.833, 5.411, 5.75], [-0.004, 2.71, 5.762], [2.554, 2.711, 5.761], [1.275, 1.803, 5.751], [3.831, 1.806, 5.76], [1.286, 8.126, 6.986], [2.566, 0.001, 7.016], [5.115, 0.003, 7.012], [2.557, 7.227, 7.008], [0.01, 7.227, 7.014], [3.838, 8.124, 7.018], [2.566, 3.614, 7.037], [1.286, 0.905, 7.014], [5.104, 3.609, 7.045], [3.835, 4.521, 7.032], [1.281, 4.502, 7.044], [3.837, 0.898, 7.038], [1.288, 9.052, 8.233], [2.562, 9.911, 8.274], [0.018, 9.916, 8.272], [3.847, 9.036, 8.312], [3.842, 5.457, 8.313], [1.272, 5.431, 8.332], [1.275, 1.826, 8.324], [2.547, 6.318, 8.317], [0.022, 6.324, 8.317], [5.084, 2.682, 8.347], [3.84, 1.766, 8.361], [2.576, 2.679, 8.357], [2.549, 3.744, 9.459], [2.541, 7.342, 9.465], [1.293, 8.176, 9.46], [2.492, 0.003, 9.497], [1.293, 0.902, 9.49], [0.091, -0.002, 9.505], [5.048, 3.672, 9.556], [1.254, 4.428, 9.512], [0.05, 7.31, 9.521], [3.845, 8.06, 9.532], [3.807, 4.58, 9.556], [3.845, 0.72, 9.632], [1.268, 9.625, 11.138], [1.14, 6.768, 11.51], [4.055, 2.775, 11.448], [3.84, 8.267, 11.691], [1.384, 4.146, 11.658], [1.356, 1.424, 11.651], [3.816, 5.44, 11.727], [3.853, 0.115, 11.734], [2.852, 6.874, 13.838], [2.847, 9.565, 13.847], [2.945, 4.151, 13.902], [0.301, 0.049, 13.891], [2.964, 1.452, 13.88], [0.249, 5.518, 13.914], [0.385, 2.787, 13.877], [0.346, 8.232, 13.874], [3.94, 2.79, 16.143], [3.956, 8.208, 16.112], [3.809, 5.502, 16.165], [3.828, 0.086, 16.152], [1.288, 1.442, 16.152], [1.289, 6.854, 16.15], [1.28, 4.147, 16.165], [1.292, 9.583, 16.159], [0.365, 5.506, 18.386], [0.38, 0.085, 18.391], [0.329, 2.792, 18.411], [0.316, 8.214, 18.402], [2.898, 4.154, 18.448], [2.906, 9.572, 18.431], [2.912, 1.433, 18.451], [2.885, 6.858, 18.433], [4.55, 4.143, 20.673], [4.549, 9.567, 20.682], [4.556, 1.44, 20.693], [4.531, 6.865, 20.668], [2.007, 5.505, 20.71], [2.019, 0.085, 20.715], [1.971, 2.795, 20.736], [1.96, 8.217, 20.726], [1.052, 4.152, 22.967], [1.046, 9.564, 22.966], [1.051, 1.453, 22.963], [1.052, 6.858, 22.956], [3.624, 2.798, 22.971], [3.633, 8.214, 22.954], [3.505, 5.499, 22.979], [3.491, 0.078, 23.006]]}}, {"contact_face": "(011)", "contact_strains_percent": [6.8, -1.1], "area_angstrom2": 55.4, "formula": "B90N90Pt36Ta12", "electron_barrier_eV": 2.91, "hole_barrier_eV": 2.87, "interface_energy_J_per_m2": 4.06, "k_mesh": [6, 4, 1], "largest_force_eV_per_angstrom": 0.302, "relaxation_settled": true, "thickest_mixed_layer_angstrom": 0.0, "contact_atoms": 48, "contact_atoms_over_3.6_angstrom_from_the_semiconductors": 32, "structure_from_the_learned_potential": {"lattice_angstrom": [[-5.11, 0.0, 0.0], [-2.555, -10.84, 0.0], [-1.56, -1.711, 34.069]], "species": ["Pt", "Pt", "Pt", "Ta", "Pt", "Ta", "Pt", "Pt", "Pt", "Pt", "Ta", "Pt", "N", "N", "N", "N", "N", "B", "N", "B", "B", "B", "B", "B", "N", "B", "N", "N", "B", "N", "N", "B", "B", "B", "B", "N", "N", "N", "B", "N", "N", "N", "B", "B", "N", "B", "B", "B", "B", "B", "B", "N", "B", "N", "N", "N", "B", "N", "B", "N", "N", "B", "N", "N", "N", "B", "B", "B", "B", "N", "B", "N", "N", "N", "N", "N", "N", "N", "B", "B", "B", "B", "B", "B", "N", "N", "N", "N", "N", "N", "B", "B", "B", "B", "B", "B", "N", "N", "N", "N", "N", "N", "B", "B", "B", "B", "B", "B", "N", "N", "N", "N", "N", "N", "B", "B", "B", "B", "B", "B", "N", "N", "N", "N", "N", "N", "B", "B", "B", "B", "B", "B", "N", "N", "N", "N", "N", "N", "B", "B", "B", "B", "B", "B", "N", "B", "B", "B", "B", "N", "N", "N", "B", "N", "N", "B", "B", "N", "N", "B", "N", "B", "B", "N", "B", "B", "N", "N", "N", "B", "B", "B", "B", "N", "N", "B", "B", "N", "N", "N", "B", "B", "B", "N", "B", "N", "N", "N", "B", "B", "N", "N", "Pt", "Pt", "Pt", "Ta", "Ta", "Pt", "Pt", "Pt", "Pt", "Pt", "Pt", "Ta", "Ta", "Pt", "Pt", "Pt", "Pt", "Pt", "Pt", "Ta", "Pt", "Pt", "Pt", "Ta", "Ta", "Pt", "Pt", "Pt", "Ta", "Pt", "Pt", "Pt", "Pt", "Pt", "Pt", "Ta"], "cartesian_positions_angstrom": [[-2.67, -0.12, -13.745], [-3.635, -2.8, -13.706], [-2.963, -5.562, -13.599], [-4.098, -8.217, -13.6], [-6.756, -9.004, -12.492], [-5.206, -0.808, -12.472], [-1.032, -3.516, -12.453], [-5.503, -6.286, -12.395], [-4.172, -9.768, -11.477], [-2.862, -1.675, -11.451], [-3.753, -4.218, -11.44], [-2.922, -6.821, -11.227], [-5.049, -4.62, -9.601], [-5.121, -0.97, -9.589], [-2.566, -4.561, -9.545], [-2.565, -8.12, -9.536], [-5.127, -8.147, -9.518], [-3.855, -8.922, -9.494], [-2.54, -0.958, -9.487], [-3.832, -1.724, -9.476], [-3.776, -5.479, -9.443], [-1.267, -5.291, -9.442], [-6.383, -8.827, -9.387], [-1.264, -1.676, -9.369], [-6.402, -9.94, -8.349], [-2.564, -10.841, -8.341], [-1.262, -2.76, -8.33], [-3.834, -2.747, -8.312], [-5.084, -3.641, -8.315], [-3.831, -9.943, -8.312], [-6.385, -6.32, -8.308], [-5.112, -10.803, -8.312], [-2.558, -3.62, -8.298], [-5.111, -7.227, -8.291], [-2.547, -7.229, -8.254], [-3.821, -6.38, -8.245], [-5.105, -0.908, -7.028], [-2.557, -0.909, -7.025], [-3.833, -1.812, -7.005], [-5.1, -4.528, -7.019], [-5.115, -8.139, -7.006], [-2.556, -4.524, -7.012], [-3.832, -9.042, -6.997], [-1.268, -1.802, -7.001], [-2.547, -8.145, -6.996], [-6.387, -9.04, -6.993], [-1.274, -5.414, -6.991], [-3.827, -5.437, -6.982], [-5.106, -3.608, -5.735], [-2.554, -10.84, -5.736], [-5.109, -10.842, -5.735], [-3.833, -2.715, -5.751], [-2.551, -3.608, -5.731], [-6.387, -9.942, -5.748], [-1.272, -2.708, -5.756], [-3.833, -9.942, -5.742], [-5.107, -7.227, -5.724], [-6.383, -6.322, -5.741], [-2.55, -7.225, -5.721], [-3.829, -6.328, -5.729], [-5.106, -4.513, -4.471], [-3.831, -1.804, -4.467], [-2.554, -0.9, -4.469], [-5.108, -0.901, -4.47], [-2.553, -4.511, -4.465], [-1.275, -1.803, -4.465], [-3.832, -9.032, -4.458], [-1.274, -5.412, -4.458], [-6.386, -9.032, -4.458], [-2.554, -8.13, -4.463], [-3.828, -5.415, -4.457], [-5.111, -8.13, -4.464], [-1.278, -2.71, -3.194], [-3.832, -9.936, -3.194], [-3.832, -2.71, -3.194], [-6.387, -9.936, -3.194], [-6.387, -6.323, -3.194], [-3.832, -6.323, -3.194], [0.0, 0.0, -3.194], [-2.555, -7.227, -3.194], [-2.555, 0.0, -3.194], [-5.11, -7.227, -3.194], [-5.11, -3.613, -3.194], [-2.555, -3.613, -3.194], [-5.11, -0.903, -1.916], [-2.555, -8.13, -1.916], [-2.555, -0.903, -1.916], [-5.11, -8.13, -1.916], [-5.11, -4.517, -1.916], [-2.555, -4.517, -1.916], [-6.387, -9.033, -1.916], [-1.278, -5.42, -1.916], [-3.832, -9.033, -1.916], [-3.832, -5.42, -1.916], [-3.832, -1.807, -1.916], [-1.278, -1.807, -1.916], [-6.387, -9.936, -0.639], [-6.387, -6.323, -0.639], [-3.832, -9.936, -0.639], [-3.832, -6.323, -0.639], [-3.832, -2.71, -0.639], [-1.278, -2.71, -0.639], [-5.11, -7.227, -0.639], [-5.11, -3.613, -0.639], [-2.555, -7.227, -0.639], [-2.555, -3.613, -0.639], [-2.555, 0.0, -0.639], [0.0, 0.0, -0.639], [-5.11, -8.13, 0.639], [-5.11, -4.517, 0.639], [-2.555, -8.13, 0.639], [-2.555, -4.517, 0.639], [-2.555, -0.903, 0.639], [-5.11, -0.903, 0.639], [-3.832, -5.42, 0.639], [-3.832, -1.807, 0.639], [-1.278, -5.42, 0.639], [-1.278, -1.807, 0.639], [-3.832, -9.033, 0.639], [-6.387, -9.033, 0.639], [-3.832, -6.323, 1.916], [-3.832, -2.71, 1.916], [-6.387, -6.323, 1.916], [-1.278, -2.71, 1.916], [-3.832, -9.936, 1.916], [-6.387, -9.936, 1.916], [-2.555, -3.613, 1.916], [-2.555, 0.0, 1.916], [-5.11, -3.613, 1.916], [0.0, 0.0, 1.916], [-2.555, -7.227, 1.916], [-5.11, -7.227, 1.916], [-2.555, -4.517, 3.194], [-2.555, -0.903, 3.194], [-5.11, -4.517, 3.194], [-5.11, -0.903, 3.194], [-2.555, -8.13, 3.194], [-5.11, -8.13, 3.194], [-1.278, -1.807, 3.194], [-3.832, -9.033, 3.194], [-3.832, -1.807, 3.194], [-6.387, -9.033, 3.194], [-1.278, -5.42, 3.194], [-3.832, -5.42, 3.194], [-1.279, -2.717, 4.458], [-2.555, -3.62, 4.458], [-5.107, -10.847, 4.462], [-5.108, -7.225, 4.46], [-2.551, -7.228, 4.455], [-3.828, -6.323, 4.471], [-3.835, -9.934, 4.465], [-6.387, -6.321, 4.474], [-5.107, -3.615, 4.467], [-3.832, -2.714, 4.477], [-6.39, -9.943, 4.474], [-2.561, -10.846, 4.464], [-1.275, -1.824, 5.716], [-2.553, -0.914, 5.741], [-2.556, -4.525, 5.739], [-3.83, -5.418, 5.732], [-2.552, -8.132, 5.737], [-1.27, -5.408, 5.728], [-6.391, -9.036, 5.726], [-5.115, -8.127, 5.746], [-3.832, -9.032, 5.719], [-3.83, -1.809, 5.744], [-5.114, -0.923, 5.748], [-5.099, -4.521, 5.761], [-1.279, -2.784, 6.993], [-2.561, -3.634, 6.999], [-5.113, -10.839, 7.011], [-2.57, -7.221, 7.004], [-5.106, -7.184, 7.015], [-3.829, -6.319, 7.034], [-3.832, -9.973, 7.013], [-5.094, -3.631, 7.045], [-0.018, -0.042, 7.043], [-6.394, -6.328, 7.048], [-6.418, -9.974, 7.056], [-3.829, -2.736, 7.059], [-6.409, -8.898, 8.137], [-1.317, -1.826, 8.145], [-3.864, -8.955, 8.149], [-5.137, -8.19, 8.15], [-1.262, -5.306, 8.188], [-2.522, -0.91, 8.228], [-2.593, -8.158, 8.244], [-2.532, -4.541, 8.277], [-3.793, -5.388, 8.287], [-3.799, -1.728, 8.291], [-5.162, -0.99, 8.318], [-5.083, -4.573, 8.382], [-2.485, -3.151, 9.886], [-3.085, -6.796, 9.923], [-4.937, -8.943, 10.082], [-1.405, -0.617, 10.127], [-4.984, -3.985, 10.606], [-5.816, -6.408, 10.969], [-2.343, -9.481, 11.107], [-4.075, -1.333, 11.143], [-2.837, -4.978, 11.991], [-1.399, -2.324, 12.214], [-4.85, -10.249, 12.344], [-3.787, -7.565, 12.374], [-4.883, -0.123, 13.396], [-6.306, -8.152, 13.393], [-4.054, -2.886, 13.422], [-5.299, -5.407, 13.396], [-3.877, -9.017, 14.638], [-2.333, -0.884, 14.568], [-2.754, -6.259, 14.549], [-1.688, -3.579, 14.668], [-5.03, -1.613, 15.734], [-4.281, -4.32, 15.747], [-6.456, -9.713, 15.723], [-5.402, -6.941, 15.72], [-3.92, -10.475, 16.92], [-2.861, -7.725, 16.92], [-2.466, -2.305, 16.939], [-1.73, -5.025, 16.953], [-5.088, -3.053, 18.022], [-3.973, -0.27, 18.071], [-4.393, -5.795, 18.111], [-5.471, -8.431, 18.068], [-1.578, -1.117, 19.276], [-2.572, -3.77, 19.268], [-3.016, -9.236, 19.248], [-1.934, -6.578, 19.37]]}, "structure_relaxed_in_r2scan": {"lattice_angstrom": [[-5.11, 0.0, 0.0], [-2.555, -10.84, 0.0], [-1.491, -1.737, 34.017]], "species": ["Pt", "Pt", "Pt", "Ta", "Pt", "Ta", "Pt", "Pt", "Pt", "Pt", "Ta", "Pt", "N", "N", "N", "N", "N", "B", "N", "B", "B", "B", "B", "B", "N", "B", "N", "N", "B", "N", "N", "B", "B", "B", "B", "N", "N", "N", "B", "N", "N", "N", "B", "B", "N", "B", "B", "B", "B", "B", "B", "N", "B", "N", "N", "N", "B", "N", "B", "N", "N", "B", "N", "N", "N", "B", "B", "B", "B", "N", "B", "N", "N", "N", "N", "N", "N", "N", "B", "B", "B", "B", "B", "B", "N", "N", "N", "N", "N", "N", "B", "B", "B", "B", "B", "B", "N", "N", "N", "N", "N", "N", "B", "B", "B", "B", "B", "B", "N", "N", "N", "N", "N", "N", "B", "B", "B", "B", "B", "B", "N", "N", "N", "N", "N", "N", "B", "B", "B", "B", "B", "B", "N", "N", "N", "N", "N", "N", "B", "B", "B", "B", "B", "B", "N", "B", "B", "B", "B", "N", "N", "N", "B", "N", "N", "B", "B", "N", "N", "B", "N", "B", "B", "N", "B", "B", "N", "N", "N", "B", "B", "B", "B", "N", "N", "B", "B", "N", "N", "N", "B", "B", "B", "N", "B", "N", "N", "N", "B", "B", "N", "N", "Pt", "Pt", "Pt", "Ta", "Ta", "Pt", "Pt", "Pt", "Pt", "Pt", "Pt", "Ta", "Ta", "Pt", "Pt", "Pt", "Pt", "Pt", "Pt", "Ta", "Pt", "Pt", "Pt", "Ta", "Ta", "Pt", "Pt", "Pt", "Ta", "Pt", "Pt", "Pt", "Pt", "Pt", "Pt", "Ta"], "cartesian_positions_angstrom": [[-2.689, -0.128, -13.729], [-3.66, -2.818, -13.705], [-2.969, -5.548, -13.605], [-4.103, -8.24, -13.593], [-6.806, -9.029, -12.515], [-5.212, -0.785, -12.421], [-1.072, -3.532, -12.458], [-5.47, -6.31, -12.454], [-4.219, -9.753, -11.466], [-2.87, -1.671, -11.457], [-3.764, -4.221, -11.438], [-2.941, -6.839, -11.254], [-5.054, -4.624, -9.602], [-5.131, -0.958, -9.589], [-2.568, -4.547, -9.536], [-2.568, -8.085, -9.525], [-5.135, -8.132, -9.519], [-3.85, -8.905, -9.529], [-2.552, -0.952, -9.486], [-3.845, -1.724, -9.491], [-3.772, -5.498, -9.476], [-1.275, -5.288, -9.448], [-6.388, -8.812, -9.406], [-1.274, -1.673, -9.386], [-6.408, -9.929, -8.358], [-2.573, -10.819, -8.363], [-1.269, -2.751, -8.34], [-3.835, -2.743, -8.328], [-5.087, -3.641, -8.339], [-3.832, -9.925, -8.323], [-6.387, -6.306, -8.303], [-5.114, -10.78, -8.337], [-2.564, -3.617, -8.317], [-5.113, -7.217, -8.305], [-2.554, -7.21, -8.266], [-3.825, -6.362, -8.25], [-5.11, -0.904, -7.042], [-2.559, -0.902, -7.04], [-3.838, -1.807, -7.032], [-5.105, -4.523, -7.025], [-5.12, -8.136, -7.007], [-2.557, -4.516, -7.011], [-3.834, -9.031, -7.015], [-1.273, -1.803, -7.021], [-2.551, -8.13, -7.003], [-6.396, -9.029, -7.009], [-1.278, -5.407, -7.003], [-3.83, -5.426, -6.999], [-5.108, -3.617, -5.753], [-2.558, -10.848, -5.756], [-5.113, -10.851, -5.751], [-3.833, -2.714, -5.755], [-2.555, -3.617, -5.744], [-6.389, -9.949, -5.756], [-1.276, -2.714, -5.755], [-3.836, -9.95, -5.749], [-5.109, -7.235, -5.738], [-6.388, -6.333, -5.745], [-2.558, -7.235, -5.73], [-3.833, -6.329, -5.73], [-5.112, -4.515, -4.468], [-3.833, -1.81, -4.475], [-2.555, -0.908, -4.469], [-5.11, -0.907, -4.471], [-2.552, -4.518, -4.462], [-1.277, -1.809, -4.474], [-3.836, -9.036, -4.472], [-1.275, -5.423, -4.473], [-6.388, -9.039, -4.471], [-2.555, -8.137, -4.458], [-3.833, -5.418, -4.466], [-5.114, -8.133, -4.464], [-1.278, -2.71, -3.194], [-3.832, -9.936, -3.194], [-3.832, -2.71, -3.194], [-6.387, -9.936, -3.194], [-6.387, -6.323, -3.194], [-3.832, -6.323, -3.194], [0.0, 0.0, -3.194], [-2.555, -7.227, -3.194], [-2.555, 0.0, -3.194], [-5.11, -7.227, -3.194], [-5.11, -3.613, -3.194], [-2.555, -3.613, -3.194], [-5.11, -0.903, -1.916], [-2.555, -8.13, -1.916], [-2.555, -0.903, -1.916], [-5.11, -8.13, -1.916], [-5.11, -4.517, -1.916], [-2.555, -4.517, -1.916], [-6.387, -9.033, -1.916], [-1.278, -5.42, -1.916], [-3.832, -9.033, -1.916], [-3.832, -5.42, -1.916], [-3.832, -1.807, -1.916], [-1.278, -1.807, -1.916], [-6.387, -9.936, -0.639], [-6.387, -6.323, -0.639], [-3.832, -9.936, -0.639], [-3.832, -6.323, -0.639], [-3.832, -2.71, -0.639], [-1.278, -2.71, -0.639], [-5.11, -7.227, -0.639], [-5.11, -3.613, -0.639], [-2.555, -7.227, -0.639], [-2.555, -3.613, -0.639], [-2.555, 0.0, -0.639], [0.0, 0.0, -0.639], [-5.11, -8.13, 0.639], [-5.11, -4.517, 0.639], [-2.555, -8.13, 0.639], [-2.555, -4.517, 0.639], [-2.555, -0.903, 0.639], [-5.11, -0.903, 0.639], [-3.832, -5.42, 0.639], [-3.832, -1.807, 0.639], [-1.278, -5.42, 0.639], [-1.278, -1.807, 0.639], [-3.832, -9.033, 0.639], [-6.387, -9.033, 0.639], [-3.832, -6.323, 1.916], [-3.832, -2.71, 1.916], [-6.387, -6.323, 1.916], [-1.278, -2.71, 1.916], [-3.832, -9.936, 1.916], [-6.387, -9.936, 1.916], [-2.555, -3.613, 1.916], [-2.555, 0.0, 1.916], [-5.11, -3.613, 1.916], [0.0, 0.0, 1.916], [-2.555, -7.227, 1.916], [-5.11, -7.227, 1.916], [-2.555, -4.517, 3.194], [-2.555, -0.903, 3.194], [-5.11, -4.517, 3.194], [-5.11, -0.903, 3.194], [-2.555, -8.13, 3.194], [-5.11, -8.13, 3.194], [-1.278, -1.807, 3.194], [-3.832, -9.033, 3.194], [-3.832, -1.807, 3.194], [-6.387, -9.033, 3.194], [-1.278, -5.42, 3.194], [-3.832, -5.42, 3.194], [-1.272, -2.708, 4.464], [-2.552, -3.608, 4.461], [-5.105, -10.839, 4.47], [-5.109, -7.221, 4.462], [-2.552, -7.221, 4.464], [-3.83, -6.321, 4.469], [-3.825, -9.933, 4.476], [-6.384, -6.315, 4.477], [-5.102, -3.607, 4.472], [-3.828, -2.708, 4.479], [-6.384, -9.937, 4.479], [-2.55, -10.843, 4.477], [-1.264, -1.805, 5.73], [-2.55, -0.902, 5.741], [-2.556, -4.513, 5.726], [-3.826, -5.412, 5.738], [-2.545, -8.121, 5.736], [-1.272, -5.398, 5.739], [-6.385, -9.027, 5.744], [-5.103, -8.119, 5.737], [-3.825, -9.028, 5.743], [-3.825, -1.802, 5.765], [-5.1, -0.908, 5.753], [-5.097, -4.514, 5.758], [-1.272, -2.76, 6.989], [-2.556, -3.61, 7.001], [-5.112, -10.834, 7.043], [-2.561, -7.211, 7.018], [-5.1, -7.173, 7.026], [-3.82, -6.312, 7.018], [-3.835, -9.955, 7.032], [-5.085, -3.615, 7.067], [-0.024, -0.022, 7.069], [-6.382, -6.311, 7.044], [-6.412, -9.958, 7.063], [-3.83, -2.718, 7.07], [-6.398, -8.893, 8.163], [-1.327, -1.839, 8.158], [-3.86, -8.93, 8.161], [-5.132, -8.166, 8.166], [-1.248, -5.296, 8.184], [-2.532, -0.916, 8.245], [-2.585, -8.124, 8.265], [-2.51, -4.517, 8.246], [-3.771, -5.399, 8.294], [-3.823, -1.71, 8.33], [-5.177, -0.972, 8.313], [-5.066, -4.576, 8.384], [-2.332, -3.231, 9.907], [-3.036, -6.706, 9.92], [-4.967, -9.007, 10.072], [-1.414, -0.635, 10.13], [-4.976, -4.031, 10.624], [-5.77, -6.441, 11.027], [-2.373, -9.506, 11.162], [-4.033, -1.449, 11.112], [-2.802, -4.954, 12.062], [-1.376, -2.316, 12.226], [-4.883, -10.302, 12.336], [-3.744, -7.558, 12.352], [-4.884, -0.192, 13.369], [-6.244, -8.155, 13.389], [-4.075, -2.894, 13.45], [-5.267, -5.447, 13.449], [-3.859, -9.08, 14.585], [-2.34, -0.916, 14.559], [-2.739, -6.286, 14.532], [-1.664, -3.58, 14.63], [-5.056, -1.642, 15.736], [-4.246, -4.336, 15.746], [-6.424, -9.733, 15.683], [-5.372, -6.983, 15.723], [-3.891, -10.498, 16.896], [-2.843, -7.771, 16.877], [-2.46, -2.364, 16.904], [-1.655, -5.06, 16.927], [-5.045, -3.105, 18.012], [-3.928, -0.306, 18.036], [-4.333, -5.824, 18.081], [-5.433, -8.444, 18.044], [-1.537, -1.179, 19.194], [-2.534, -3.807, 19.226], [-2.982, -9.271, 19.177], [-1.864, -6.579, 19.318]]}}], "run_times": ["structure search with the learned potential PET-MAD, 2 runs (228 to 256 atoms): 1,241 to 1,410 s each on 16 vCPUs (AMD EPYC).", "r²SCAN relaxation in our DFT code, 2 runs (228 to 256 atoms): 1,204 to 1,748 s each on 16 vCPUs (Intel Xeon).", "r²SCAN single point in our DFT code (256 atoms): 2,150 s on 16 vCPUs (Intel Xeon).", "r²SCAN single point in our DFT code (228 atoms): 523 s on 16 vCPUs (Intel Xeon)."]}